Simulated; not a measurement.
{"formula": "CdGeN2", "space_group": "Pna2_1", "property": "refractive index and optical absorption", "method": {"name": "r²SCAN by independent particles, moved to HSE06's gap, without excitons, local fields, phonons or spin–orbit coupling", "program": "dft", "known_error": "In our tests on 54 crystals with direct gaps over 1.2 eV, it missed the refractive index measured below the gap by 3% on average, while Abbe numbers were about a quarter too high, and absorption near the edge was often only half the measured."}, "notes": ["The onsets share the error of HSE06's gap. In our tests on 150 semiconductors to which it gave 1 to 4 eV, HSE06 missed the measured gap by 0.3 eV on average, and was up to about 1 eV too narrow in ionic ones.", "The remaining notes are on the crystal's structure and ground state.", "The gap in r²SCAN is typically 20 to 30% too narrow, by our tests."], "structure": {"cell": {"a": 5.613, "b": 6.892, "c": 5.426}, "sites": [["Cd", "4a", 0.0788, 0.1237, 0], ["Ge", "4a", 0.0662, 0.6254, 0.0033], ["N", "4a", 0.0476, 0.5927, 0.3435], ["N", "4a", 0.1142, 0.1576, 0.4152]], "relaxed_in": "r²SCAN", "starting_structure": "a calculated one from the Materials Project"}, "values": {"refractive_index_at_long_wavelengths": 2.34, "electronic_permittivity": 5.5, "refractive_index_at_589_nm": 2.5, "refractive_index_at_589_nm_by_polarisation": {"along a": 2.49, "along b": 2.51, "along c": 2.51}, "birefringence_at_long_wavelengths": 0.033, "birefringence_at_589_nm": 0.017, "abbe_number": null, "onset_of_direct_absorption_at_1_per_μm_eV": 2.34, "onset_above_band_gap_eV": 0.08, "onset_of_direct_absorption_at_10_per_μm_eV": 3.4, "direct_absorption_at_589_nm_per_μm": 0, "efficiency_of_an_ideal_solar_cell_0.5_μm_thick_by_direct_absorption_percent": 15.4}, "ground_state": {"method": "r²SCAN", "program": "dft", "energy_above_hull_meV_per_atom": 0, "magnetic_order": "none"}, "notes_on_the_results": {"notes": ["Every transition is moved up by 0.81 eV, which makes the least direct gap 2.26 eV, as in HSE06. That is also its band gap.", "The transition across r²SCAN's least direct gap, at Γ, is allowed: its Kane energy 2|p|²/m is 2.7 eV, as a mean over polarisations (8.1 along a, 0.00 along b and 0.00 along c). Another strong transition lies only 0.13 eV higher, and isn't counted.", "Some polarisation reaches 1 per μm at 2.28 eV, and at 2.40 eV all of them do, a spread of 0.13 eV. By axis, it is first reached at 2.28 eV along a, 2.40 eV along b and 2.39 eV along c.", "Up to 9 eV, the mean ε₂, smoothed, has peaks of 5.9 at 6.1 eV and 5.6 at 7.3 eV.", "The mean index rises by 0.1620 from 656 to 486 nm, for an Abbe number of 9.3, which doesn't count, since the crystal absorbs at or near those wavelengths.", "Sunlight (AM1.5G) offers 9.5 mA/cm² above the band gap of 2.26 eV, of which a film 500 nm thick on a mirror, with no reflection at its front, absorbs 8.5. With only the radiative loss of a perfect absorber with that gap, a film's efficiency would be 15.4%."]}, "run_times": {"this_property": ["HSE06 single point with band energies (16 atoms, 90 k-points, bands at 1 k-point): 65 s on 16 vCPUs (AMD EPYC).", "r²SCAN single point with independent-particle optics, 2 runs (16 atoms, 72 k-points): 20 s (1 k-point for the optics, 21 empty bands) and 8.3 min (47 empty bands) on 4 vCPUs (AMD EPYC).", "Together these used 52 vCPU-minutes."]}}